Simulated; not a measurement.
{"formula": "Ca2MgO3", "space_group": "P-3m1", "property": "point defect", "of": {"defect": "Li on Ca's site"}, "method": {"name": "HSE06 supercell at one k-point, with the atoms held where r²SCAN left them after a search in PBEsol, and corrected for its size", "program": "VASP 6.6.1, with our DFT code for the band gap and the permittivities, and pydefect 0.10.1 for the correction", "known_error": "Only two deep acceptors' levels were checked, which were 0.06 and 0.13 eV deeper than measured; it binds localised holes less deeply than our study in r²SCAN, by up to 2 eV in the widest gaps."}, "notes": ["Charges from +1 to −1 were calculated, in a supercell of 54 atoms whose images lie 9.8 Å apart. There, at one mean-value k-point, away from Γ, VASP relaxed nine defect structures with PBEsol, and then, with r²SCAN, the best at each charge that the defect held. A relaxation stops, often at its first step in the second functional, once it is predicted to gain under 4 meV more in the first or 8 meV in the second, and that gain is counted. One that runs out of steps may have up to 50 meV left. The size correction (after Kumagai and Oba) uses a static permittivity of 13.2 to 13.9 by axis.", "Only the nearest neighbours are listed, so longer bonds may be left out.", "The remaining notes are on the crystal's structure and ground state.", "The gap in r²SCAN is typically 20 to 30% too narrow, by our tests."], "caution": "Some of these results are doubtful; see the notes after them.", "structure": {"cell": {"a": 3.257, "c": 7.999}, "sites": [["Ca", "2d", "1/3", "2/3", 0.323], ["Mg", "1a", 0, 0, 0], ["O", "1b", 0, 0, 0.5], ["O", "2d", "1/3", "2/3", 0.8536]], "relaxed_in": "r²SCAN", "starting_structure": "a calculated one from the Open Quantum Materials Database"}, "values": {"host_band_gap_eV": 5.73, "stable_charges": [0, -1], "further_charges_may_be_stable": true, "transition_levels": [{"charges": "0/-1", "above_valence_band_eV": null, "below_conduction_band_eV": null}]}, "ground_state": {"method": "r²SCAN", "program": "our DFT code", "energy_above_hull_meV_per_atom": 80, "magnetic_order": "none"}, "notes_on_the_results": {"notes": ["VASP then ran HSE06 on two of the defect's structures and on the perfect cell, with the atoms held. Those are the states that were stable in r²SCAN or might become so, and the hybrid hasn't tested any other charge. The valence-band top is the perfect cell's highest level, moved by r²SCAN's step from its k-point to the true top, and the gap of 5.7 eV is HSE06's by our DFT code.", "As the Fermi level rises through the gap, the defect's charge goes from 0 to −1. (0/−1) isn't settled: at a charge of 0, the study in r²SCAN, with self-interaction taken out, traps its hole, and the hybrid binds it less than that study does, and by under 0.6 eV if at all, on a structure from that study. It isn't known whether the defect can turn positive.", "Counting from the valence-band top, the study from r²SCAN's energies, in the same gap, has (0/−1) at 1.06 eV. That study's energy at a charge of 0 isn't plain r²SCAN's, whose self-interaction tends to spread a carrier. The trapped hole's energy is taken from its orbital, as calculated in the same structure without that carrier.", "At a charge of −1, it has 6 O at 2.36 to 2.41 Å, where Ca had 6 O at 2.35 Å.", "With self-interaction taken out, the study in r²SCAN traps a hole 1.06 eV from the valence-band top, at a charge of 0. Methods can differ by half an eV or more on such a carrier, even on one structure.", "These further numbers aren't settled. A state at a charge of 0 isn't counted, since a carrier is bound less than in r²SCAN with its self-interaction taken out. If it is counted, then by HSE06's own states, at 0 and −1, (0/−1) lies 0.53 eV above the valence-band top.", "No starting structure put a second hole into the first one's distortion, so a state with two may lie lower than any here, which would deepen its level or add one.", "HSE06 often makes so wide a gap too narrow, by a few tenths of an eV or, in the widest, by over 2 eV, so levels may lie further from one edge or both than is given, and one just inside the true gap may be missed."]}, "run_times": {"this_property": ["Our DFT code, r²SCAN single point (6 atoms, 144 k-points): 2 s on 4 vCPUs (Intel Xeon 6975P-C).", "Our DFT code, HSE06 single point with band energies (6 atoms, 72 k-points, bands at 1 k-point): 7 s on 16 vCPUs (AMD EPYC).", "Our DFT code, r²SCAN single point with band energies (6 atoms, 243 k-points, bands at 4 k-points): 4 s on 4 vCPUs (Intel Xeon 6975P-C).", "Our DFT code, r²SCAN DFPT Γ-point phonons, permittivity and Born charges with their ground state (6 atoms, 144 k-points, further k-points of its own for the field's response): 19 s on 4 vCPUs (AMD EPYC).", "pydefect, finite-size charge corrections, 12 runs: 2 to 3 s each on 4 vCPUs, summing to 28 s.", "Its runs, timed or not, include those on the perfect crystal, and the semilocal search for the defect's structures."]}}